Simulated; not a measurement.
{"formula": "HfTiAl4", "space_group": "F-43m", "property": "relaxed structure and formation energy", "method": {"name": "r²SCAN", "program": "dft", "known_error": "On alloys and other crystals with few anions or none in our tests, it missed measured formation enthalpies by 0.05 eV per atom and volumes by 1.5% on average. Its competing phases and elements may have used any of our builds. Put on one zero, their energies agreed within 0.13 meV per atom in nine of ten, but about one magnetic run in fifty ended in another state."}, "notes": ["A learned potential took the relaxation's first steps, and DFT finished it. No distortion of lower symmetry was looked for, except any that an order of spins or orbitals brings, so the crystal may be unstable against one.", "The values with spin–orbit coupling rest on a further run, with no atom moved. All the others leave it out.", "The hull is built from a list of measured and predicted phases of these elements, in the same method. Most of those were relaxed by a learned potential and then loosely by DFT, which in a few left the potential's cell as it was.", "In our tests the cohesive energies of 22 transition metals missed by 0.4 eV per atom on average, and a compound carries its elements' errors in proportion.", "The states at the Fermi level are averaged over about 0.1 eV.", "The formation energy is relative to hcp Hf, ω-Ti (lower in r²SCAN than its usual form) and fcc Al.", "Our list of phases has no other structure of this formula, so none was compared."], "structure": {"cell": {"a": 7.342}, "sites": [["Hf", "4a", 0, 0, 0], ["Ti", "4c", 0.25, 0.25, 0.25], ["Al", "16e", 0.6249, 0.6249, 0.6249]], "relaxed_in": "r²SCAN", "before_relaxation": {"source": "a calculated one from the Alexandria database", "space_group": "F-43m", "cell": {"a": 7.376}, "sites": [["Hf", "4a", 0, 0, 0], ["Ti", "4c", 0.25, 0.25, 0.25], ["Al", "16e", 0.6249, 0.6249, 0.6249]]}}, "values": {"formation_energy_eV_per_atom": -0.444, "energy_above_hull_meV_per_atom": 47, "cohesive_energy_eV_per_atom": 4.68, "band_gap_eV": 0.0, "states_at_fermi_level_per_eV_per_atom": 0.21, "unenhanced_sommerfeld_coefficient_mJ_per_K2_per_mol_of_atoms": 0.49, "density_g_per_cm3": 5.61, "volume_Å3_per_atom": 16.49, "magnetic_order": "none", "formation_energy_with_spin_orbit_eV_per_atom": -0.444, "band_gap_with_spin_orbit_eV": 0.0, "states_at_fermi_level_with_spin_orbit_per_eV_per_atom": 0.22, "dimensions_of_bonding": 3, "is_polar": false, "nearest_neighbours_Å": {"Al–Al": 2.59, "Hf–Al": 3.04, "Ti–Al": 3.04}, "neighbours": {"Hf": "12 Al at 3.04 Å and 4 Ti at 3.18 Å", "Ti": "12 Al at 3.04 Å and 4 Hf at 3.18 Å", "Al": "6 Al (3 at 2.59 and 3 at 2.60 Å), 3 Ti at 3.04 Å and 3 Hf at 3.04 Å [icosahedron]"}, "lowest_mixture_of_other_formulas": [{"formula": "HfAl2", "space_group": "P6_3/mmc", "share_of_atoms": 0.5, "formation_energy_eV_per_atom": -0.512, "structure_is_from": "the Materials Project"}, {"formula": "TiAl2", "space_group": "I4_1/amd", "share_of_atoms": 0.5, "formation_energy_eV_per_atom": -0.471, "structure_is_from": "the Materials Project"}], "energy_above_that_mixture_meV_per_atom": 47}, "notes_on_the_results": {"notes": ["No lower state came from starting with parallel or opposed spins. The first, coarse run had moments, which died in the relaxation.", "It has no gap, as the valence and conduction bands overlap, by at least 0.41 eV.", "With spin–orbit coupling it has no gap, as the valence and conduction bands overlap by at least 0.41 eV. Without it there is none, as they overlap by at least 0.41 eV. The two overlaps come from different k-points, so a change in them needn't all be the coupling's."]}, "run_times": {"relaxation_and_ground_state": ["The learned potential PET-MAD, first guess at the structure, which DFT may not use (6 atoms): 12 s on 4 vCPUs (Intel Xeon).", "r²SCAN single point, 10 runs: from 5 s (6 atoms, 7×7×7 k-mesh, light settings) to 43 s (12 atoms, 256 k-points, spin-polarised, light settings) on 4 vCPUs (Intel Xeon), summing to 2.4 min.", "r²SCAN relaxation, 2 runs (6 atoms, 7×7×7 k-mesh, spin-polarised, 4 steps): 19 s each on 4 vCPUs (Intel Xeon).", "r²SCAN single point with band energies, 4 runs (6 atoms, 432 k-points): from 6 s (bands at 15 k-points) to 32 s (bands at 258 k-points) on 4 vCPUs (Intel Xeon), summing to 59 s.", "r²SCAN single point with density of states (6 atoms, 6×6×6 k-mesh, 12×12×12 k-mesh for the density of states): 10 s on 4 vCPUs (Intel Xeon).", "r²SCAN+SOC single point with density of states (6 atoms, 6×6×6 k-mesh, 12×12×12 k-mesh for the density of states): 6 s on 16 vCPUs (Intel Xeon).", "r²SCAN+SOC single point with band energies (6 atoms, 6×6×6 k-mesh, bands at 9 k-points): 15 s on 4 vCPUs (Intel Xeon).", "Together these used 20 vCPU-minutes."]}}